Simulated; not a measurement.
{"molecule": "SbFBr", "what": "The cross section and rate for the ionisation of bromofluoroantimony by electrons, with its polarisability, in the gas", "formula": "BrFSb", "about": "Each species is calculated as one molecule in vacuum, in its lowest form found. Molecules are chosen to fill series, and some have never been made.", "series": ["The ions of MFBr, in the gas", "The ions of SbBrX, in the gas", "The ions of SbFX, in the gas", "The ions of SbFₙBr, in the gas", "The ions of SbF₂₋ₙBrₙ, in the gas", "The ions of SbFBrₙ, in the gas"], "method": {"structure": "The lowest form found of the neutral, a doublet, from starts that the learned potential OrbMol-v2 proposed. It was relaxed in ωB97X-D3(BJ), in PySCF.", "cross_section": "The binary-encounter-Bethe (BEB) model of Kim and Rudd (Phys. Rev. A 50, 3954), a formula with no fitted constant, on the binding and kinetic energies of Hartree–Fock orbitals from PySCF 2.15.1. Those are in def2-TZVP. The level with the largest share (92%) of the orbital that ωB97X-D3(BJ)'s ion lacks is moved to ωB97M-V's vertical ionisation energy, as is any that lies above that, and the others keep Hartree–Fock's energies, which are often too deep. The rates depend strongly on those levels, so they're rougher than the peak. It's the total over all the ions that a collision gives, but leaves out excitation followed by autoionisation. Orbitals of like energies are listed together. Atoms beyond Ne have that basis uncontracted, and SBKJC core potentials, after Huo and Kim (Chem. Phys. Lett. 319, 576). Ionisation from those cores is left out.", "on_G₀W₀'s_levels": "The same sum, on ωB97X-D3(BJ)'s orbitals in that basis, with their binding energies from PySCF's G₀W₀ (density-fitted, by analytic continuation), and with no level moved. Each estimates a band of the photoelectron spectrum, without spin–orbit coupling, though beyond about 20 eV a real band often breaks up into satellites. Levels that DFT puts deeper than 40 eV only keep DFT's energies, and are marked so. A level's make-up is Löwdin's, in the free atoms' orbitals. Each spin has levels of its own, which only roughly stand for the ion's multiplets.", "dipole_and_polarisability": "ωB97M-V without its VV10 term, in PySCF, with all electrons in x2c-TZVPPall and diffuse functions. The polarisability is the electronic part alone, from the dipole in small static fields."}, "checks_against_measurements": ["On 13 measured peak cross sections of main-group molecules (etchants, CO2 and halides of Si, Ga, Ge and Sn), BEB on Hartree–Fock's levels is off by a mean of 1.54 Å² (20.6%), and it misses the limits that were set beforehand (20% in values, 50% in their differences, and 85% of those with the right sign). Its mean signed error is -9.8%, and its largest is 3.71 Å². Its differences between related molecules are 38% off, and 10 of the 11 that are clearly not zero have the right sign. On those 13, BEB on G₀W₀'s levels is off by 22.7%, and misses the limits too. On 7 more (alcohols, oxides of nitrogen and C2H2), which are too few to judge, the two are off by 12.5% and 20.6%, or 16.1% and 19.5% with a rough value for SiMe4.", "The rates, and the cross sections away from the peak, aren't checked.", "On 240 measured photoelectron bands up to 20 eV, of 50 small closed-shell molecules with no metal (matched in order), G₀W₀ is off by a mean of 0.24 eV (1.6%) and at most 1.0 eV, which passes the limit of 3% that was set beforehand. On 58 measured first bands of closed shells, many with heavy atoms, G₀W₀ is off by a mean of 0.15 eV (1.3%) and at most 0.5 eV, which passes the limit of 3% that was set beforehand. Radicals' aren't checked.", "On 16 measured polarisabilities (of hydrides, halides, three metallocenes and OsO4), ωB97M-V is off by a mean of 0.31 Å³ (3.6%), which passes the limit of 6% that was set beforehand, as do its trends. It had no case like this one, so this counts as unchecked."], "vertical_ionisation_energy_eV": {"ωB97M-V": 8.46, "PBE0-D3(BJ)": 8.43, "r²SCAN-D4": 8.4, "B2GP-PLYP-D3(BJ)": 8.35, "CCSD(T)": 8.34}, "Hartree–Fock_orbitals_[binding_eV,kinetic_eV,electrons]": [[9.0, 16.4, 1, "moved to the ionisation energy"], [11.3, 19.5, 1], [11.6, 19.4, 1], [11.8, 17.9, 2], [12.1, 19.5, 1], [12.4, 17.1, 1], [15.4, 37.8, 1], [16.1, 49.2, 1], [16.9, 78.8, 2], [17.3, 78.8, 2], [19.8, 46.6, 1], [20.8, 35.4, 1], [28.3, 12.8, 2], [41.9, 103.3, 2], [714.6, 1013.4, 2]], "BEB_cross_section_Å²": {"10 eV": 0.225, "12 eV": 0.583, "15 eV": 1.92, "20 eV": 3.96, "30 eV": 6.63, "50 eV": 8.52, "70 eV": 8.77, "100 eV": 8.35, "200 eV": 6.47, "500 eV": 3.75, "1000 eV": 2.26}, "its_peak": {"eV": 66, "Å²": 8.77}, "BEB_rate_coefficient_for_Maxwellian_electrons_m³_per_s": {"kT = 2 eV": {"value": 3.7e-16, "with_the_methods'_highest_and_lowest_ionisation_energies": [3.7e-16, 3.9e-16]}, "kT = 3 eV": {"value": 2.6e-15, "with_the_methods'_highest_and_lowest_ionisation_energies": [2.6e-15, 2.7e-15]}, "kT = 5 eV": {"value": 1.5e-14, "with_the_methods'_highest_and_lowest_ionisation_energies": [1.5e-14, 1.5e-14]}, "kT = 10 eV": {"value": 6.9e-14, "with_the_methods'_highest_and_lowest_ionisation_energies": [6.9e-14, 7e-14]}}, "on_G₀W₀'s_levels": {"G₀W₀_levels_[binding_eV,kinetic_eV,electrons,make-up]": [[8.5, 18.4, 1, "77% Sb 5p"], [11.1, 21.4, 2, "80% Br 4p"], [11.2, 18.2, 1, "92% Br 4p"], [11.5, 23.6, 1, "63% Br 4p"], [11.6, 18.9, 1, "83% Br 4p"], [11.7, 25.5, 1, "54% Br 4p, 21% Sb 5p"], [14.4, 61.7, 1, "68% F 2p"], [14.5, 77.7, 1, "93% F 2p"], [14.7, 66.5, 2, "75% F 2p"], [14.9, 61.0, 1, "66% F 2p"], [14.9, 76.8, 1, "91% F 2p"], [18.0, 32.7, 1, "51% Sb 5s, 31% F 2p"], [18.7, 27.6, 1, "58% Sb 5s, 23% F 2p"], [24.4, 13.1, 2, "86% Br 4s"], [35.7, 103.5, 2, "90% F 2s"], [673.1, 1012.9, 2, "100% F 1s", "DFT's"]], "BEB_cross_section_Å²": {"10 eV": 0.197, "12 eV": 0.685, "15 eV": 2.1, "20 eV": 4.4, "30 eV": 7.3, "50 eV": 9.34, "70 eV": 9.6, "100 eV": 9.14, "200 eV": 7.08, "500 eV": 4.1, "1000 eV": 2.47}, "its_peak": {"eV": 66, "Å²": 9.61}, "BEB_rate_coefficient_for_Maxwellian_electrons_m³_per_s": {"kT = 2 eV": 3.9e-16, "kT = 3 eV": 2.8e-15, "kT = 5 eV": 1.6e-14, "kT = 10 eV": 7.6e-14}, "agreement": "Its first level, at 8.53 eV, is 1% above ωB97M-V's vertical ionisation energy. Its peak is 10% above that on Hartree–Fock's levels, and its rate at kT = 3 eV is 9% above theirs."}, "in_ωB97M-V": {"dipole_moment_D": 2.69, "mean_polarisability_Å³": 9.32}, "atoms_in_ωB97X-D3(BJ)_Å": "Sb 0.000 0.000 0.000; F -0.499 -0.346 1.814; Br 2.111 -1.265 0.040", "run_times": ["ωB97X-D3(BJ) relaxations of a neutral species, with its vibrations, and its single points in four functionals and with spin–orbit coupling, and its ions at that structure, its Hartree–Fock orbitals and its dipole in small fields, in PySCF (3 atoms): 269 s on 4 vCPUs (AMD EPYC).", "ωB97X-D3(BJ) single points of a neutral and its cation, with the neutral's Hartree–Fock orbitals and G0W0 levels, in PySCF (3 atoms): 40 s on 4 vCPUs (AMD EPYC)."]}